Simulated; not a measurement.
{"formula": "BaMgZnV2O8", "space_group": "Iba2", "property": "band gap under pressure", "method": {"name": "r²SCAN, from cells of slightly less and more volume with the shape and atoms relaxed, at 0 K", "program": "dft", "known_error": "In our tests of r²SCAN on nine mostly stiff crystals without moments, the gap's dE/d ln V was on average 1.0 eV from the measured one and its dE/dP 7 meV per GPa, though a soft crystal's error per GPa can be many times that."}, "notes": ["The remaining notes are on the crystal's structure and ground state.", "In our tests on thirteen oxides of pentavalent V, the gap in r²SCAN was from 13% narrower than the measured one to 30% wider, and more often wider."], "caution": "Some of these results are doubtful; see the notes after them.", "structure": {"cell": {"a": 8.422, "b": 12.449, "c": 12.438}, "sites": [["Ba", "8c", 0.1247, 0.2499, 0], ["Mg", "8c", 0.1262, 0.0819, 0.33], ["Zn", "8c", 0.1241, 0.4179, 0.6664], ["V", "4a", 0, 0, 0.0791], ["V", "4b", 0, 0.5, 0.4187], ["V", "8c", 0.249, 0.1697, 0.7496], ["O", "8c", 0.0966, 0.0867, 0.4969], ["O", "8c", 0.0972, 0.4127, 0.5007], ["O", "8c", 0.1171, 0.0908, 0.8219], ["O", "8c", 0.1179, 0.4074, 0.1757], ["O", "8c", 0.1328, 0.0732, 0.1574], ["O", "8c", 0.1319, 0.4269, 0.8409], ["O", "8c", 0.1517, 0.2512, 0.662], ["O", "8c", 0.1548, 0.2478, 0.3363]], "relaxed_in": "r²SCAN", "starting_structure": "a calculated one from the Materials Project"}, "values": {"gap_slope_with_pressure_meV_per_GPa": -2.8, "gap_slope_with_log_volume_eV": 0.27, "least_direct_gap_slope_with_log_volume_eV": 0.26, "hydrostatic_bulk_modulus_GPa": 95.6}, "ground_state": {"method": "r²SCAN", "program": "dft", "energy_above_hull_meV_per_atom": 0, "band_gap_eV": 3.55, "magnetic_order": "none"}, "notes_on_the_results": {"notes": ["With 2% less and more volume (steps of 0.02 in ln V), and the shape and atoms relaxed, the pressure changes by +1.99 and −1.83 GPa, which is a bulk modulus of 95.6 GPa. Each 1% of volume changes a by 0.38%, b by 0.31% and c by 0.31%.", "The r²SCAN gap changes by −7 meV when squeezed and by +4 meV when stretched, so dE/d ln V is 0.27 eV and dE/dP is −2.8 meV per GPa.", "The least direct gap changes by −7 meV when squeezed and by +4 meV when stretched, so its dE/d ln V is 0.26 eV and its dE/dP is −2.7 meV per GPa.", "A slope of under 1 eV in the volume is within the method's error, so even its sign is unsure."]}, "run_times": {"this_property": ["r²SCAN relaxation in a fixed cell, 6 runs (52 atoms, 75 k-points): from 26 s (2 steps) to 2.3 min (3 steps) on 16 vCPUs, summing to 7.5 min.", "r²SCAN single point with band energies, 3 runs (52 atoms, 3×3×3 k-mesh, bands at 12 k-points): 12 to 29 s each on 16 vCPUs, summing to 64 s.", "Together these used 2.3 vCPU-hours."]}}